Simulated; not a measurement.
{"formula": "AgH3C5O3S", "space_group": "P-1", "property": "Seebeck coefficient against doping and temperature", "of": {"carriers": "electrons"}, "method": {"name": "Boltzmann equation at a constant relaxation time, on r²SCAN's bands with spin–orbit coupling", "program": "The DFT code and BoltzTraP2 26.3.1", "known_error": "In our only tests with gaps over 1 eV in r²SCAN, on three oxides and TiCoSb, whose gaps reach 2.2 eV, it fell short of all 14 measured coefficients, typically by a third."}, "notes": ["BoltzTraP2 interpolated the bands from 209 k-points that symmetry leaves distinct, and misses further points near the edges by about 1 meV.", "Each mass is that of one parabolic band with as many electrons and the same conductivity or Seebeck coefficient.", "While one sign of carrier conducts, the coefficient depends on how the relaxation time changes with energy, and not on its length. The second set of values has scattering in proportion to the density of states, which in doped crystals missed measurements by more, nearly always falling short, and sometimes had the wrong sign.", "The highest power factor is sought among the dopings of 10¹⁷ to 10²¹ per cm³ that give the coefficient the carriers' own sign, and leave the Fermi level within 0.5 eV of the gap.", "Doping only moves the Fermi level in the static crystal's bands, which is crude at 10²¹ per cm³. Phonon drag and polarons are left out, and whether the crystal can be so doped or so heated isn't calculated.", "The remaining notes are on the crystal's structure and ground state.", "r²SCAN puts Cu's and Ag's filled d levels too high, so such a compound's gap is typically 0.6 to 1.1 eV too narrow, and can close."], "caution": "Some of these results are doubtful; see the notes after them.", "values": {"net_doping_per_cm3": [1e+18, 1e+19, 1e+20, 1e+21], "seebeck_coefficient_microvolt_per_K": {"300 K": [-680, -481, -285, -94], "600 K": [-726, -527, -328, -123], "900 K": [-740, -542, -342, -134]}, "seebeck_coefficient_with_scattering_by_density_of_states_microvolt_per_K": {"300 K": [-619, -421, -227, -52], "600 K": [-692, -493, -295, -94], "900 K": [-718, -520, -320, -114]}, "seebeck_coefficient_by_axis_microvolt_per_K": {"best conducting": {"300 K": [-685, -487, -290, -99], "600 K": [-731, -532, -333, -129], "900 K": [-745, -546, -347, -139]}, "second": {"300 K": [-682, -484, -287, -89], "600 K": [-721, -522, -323, -113], "900 K": [-733, -535, -336, -125]}, "third": {"300 K": [-610, -411, -213, -28], "600 K": [-687, -488, -290, -95], "900 K": [-719, -521, -322, -120]}}, "conductivity_over_relaxation_time_1e18_per_ohm_m_s": {"300 K": [0.004, 0.04, 0.39, 2.8], "600 K": [0.0021, 0.021, 0.21, 1.7], "900 K": [0.0014, 0.014, 0.14, 1.1]}, "conductivity_over_relaxation_time_by_axis_1e18_per_ohm_m_s": {"best conducting": {"300 K": [0.007, 0.07, 0.68, 5.2], "600 K": [0.0039, 0.039, 0.38, 3.1], "900 K": [0.0026, 0.026, 0.25, 2.1]}, "second": {"300 K": [0.0043, 0.043, 0.42, 3.1], "600 K": [0.0023, 0.023, 0.22, 1.7], "900 K": [0.0014, 0.014, 0.14, 1.1]}, "third": {"300 K": [0.00072, 0.0071, 0.063, 0.24], "600 K": [0.00024, 0.0024, 0.023, 0.15], "900 K": [0.00014, 0.0014, 0.013, 0.099]}}, "fermi_level_above_the_conduction_band_bottom_eV": {"300 K": [-0.15, -0.09, -0.03, 0.05], "600 K": [-0.36, -0.24, -0.12, 0.01], "900 K": [-0.58, -0.4, -0.22, -0.03]}, "conductivity_mass_in_electron_masses": {"300 K": [7.0, 7.1, 7.3, 9.9], "600 K": [13, 13, 14, 17], "900 K": [20, 20, 21, 25]}, "seebeck_mass_in_electron_masses": {"300 K": [4.2, 4.2, 4.2, 3.3], "600 K": [3.0, 3.0, 3.0, 2.3], "900 K": [2.2, 2.2, 2.2, 1.7]}, "highest_power_factor_over_relaxation_time_1e10_W_per_m_K2_s": {"300 K": 4.0, "600 K": 3.3, "900 K": 2.5}, "doping_at_that_power_factor_per_cm3": {"300 K": 3e+20, "600 K": 4e+20, "900 K": 5e+20}, "seebeck_coefficient_at_that_power_factor_microvolt_per_K": {"300 K": -185, "600 K": -200, "900 K": -206}, "gap_of_these_bands_eV": 2.79}, "structure": {"cell": {"a": 5.16, "b": 7.613, "c": 7.702, "alpha": 94.37, "beta": 106.73, "gamma": 94}, "sites": [["Ag", "2i", 0.205, 0.2636, 0.4026], ["H", "2i", 0.3083, 0.4316, 0.9767], ["H", "2i", 0.4026, 0.7066, 0.763], ["H", "2i", 0.4575, -0.0069, 0.2986], ["C", "2i", 0.0156, 0.2096, 0.8893], ["C", "2i", 0.0781, 0.9619, 0.0782], ["C", "2i", 0.2453, 0.3016, 1.0053], ["C", "2i", 0.3219, 0.0576, 0.1932], ["C", "2i", 0.4027, 0.2258, 0.1576], ["O", "2i", -0.0045, 0.5224, 0.3002], ["O", "2i", 0.1302, 0.8173, 0.4638], ["O", "2i", 0.432, 0.6797, 0.3145], ["S", "2i", 0.1493, 0.6937, 0.3122]], "relaxed_in": "r²SCAN", "starting_structure": "a measured one from the Crystallography Open Database"}, "ground_state": {"method": "r²SCAN", "program": "dft", "energy_above_hull_meV_per_atom": 251, "magnetic_order": "none"}, "notes_on_the_results": {"notes": ["The electrons are so heavy that they may hop rather than move in bands, which the calculation assumes.", "The bands have a gap of 2.79 eV, against a gap of 2.80 eV without spin–orbit coupling.", "Within 0.3 eV of their bottom, the conduction bands have minima at the zone-boundary point k = (0, 0.5, 0) (one valley). Here k is in the reciprocal axes of the conventional cell. Valleys with a barrier of under 15 meV between them count as one.", "The values without an axis are for grains of all orientations side by side. In so low a symmetry the axes are the conductivity's principal ones, which are found anew at each doping and temperature. It can conduct under 5% as well along the third as it does at best, so the coefficient there is of little use."]}, "run_times": {"this_property": ["r²SCAN+SOC single point with band energies, 2 runs (26 atoms, 40 k-points): 49 s (bands at 74 k-points) and 76 s (bands at 175 k-points) on 16 vCPUs (AMD EPYC).", "BoltzTraP2, band interpolation and Boltzmann transport (26 atoms, 8 bands, 209 irreducible k-points): 3 s on 4 vCPUs (Intel Xeon).", "BoltzTraP2, band interpolation and search for valleys (26 atoms, 8 bands, 209 irreducible k-points): 2 s on 4 vCPUs (Intel Xeon).", "Together these used 34 vCPU-minutes."]}}